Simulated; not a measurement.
{"formula": "Co5PdTe12", "space_group": "C2/m", "property": "relaxed structure and formation energy", "method": {"name": "r²SCAN+rVV10", "program": "dft", "known_error": "On layered crystals in our tests, it missed measured formation enthalpies by 0.08 eV per atom and volumes by 1.9% on average. Its competing phases and elements may have used any of our builds. Put on one zero, their energies agreed within 0.13 meV per atom in nine of ten, but about one magnetic run in fifty ended in another state."}, "notes": ["A learned potential took the relaxation's first steps, and DFT finished it. No distortion of lower symmetry was looked for, except any that an order of spins or orbitals brings, so the crystal may be unstable against one.", "The values with spin–orbit coupling rest on a further run, with no atom moved. All the others leave it out.", "The hull is built from a list of measured and predicted phases of these elements, in the same method. Most of those were relaxed by a learned potential and then loosely by DFT, which in a few left the potential's cell as it was.", "In our tests the cohesive energies of 22 transition metals missed by 0.4 eV per atom on average, and a compound carries its elements' errors in proportion.", "The states at the Fermi level are averaged over about 0.1 eV.", "A label such as Co1 counts that element's sites, in the structure's order.", "Our list of phases has no other structure of this formula, so none was compared."], "values": {"formation_energy_eV_per_atom": -0.187, "energy_above_hull_meV_per_atom": 32, "cohesive_energy_eV_per_atom": 3.49, "band_gap_eV": 0.0, "states_at_fermi_level_per_eV_per_atom": 0.42, "unenhanced_sommerfeld_coefficient_mJ_per_K2_per_mol_of_atoms": 1.0, "density_g_per_cm3": 7.61, "volume_Å3_per_atom": 23.44, "magnetic_order": "none", "formation_energy_with_spin_orbit_eV_per_atom": -0.186, "band_gap_with_spin_orbit_eV": 0.0, "states_at_fermi_level_with_spin_orbit_per_eV_per_atom": 0.44, "dimensions_of_bonding": 2, "is_polar": false, "nearest_neighbours_Å": {"Co–Te": 2.53, "Pd–Te": 2.67}, "neighbours": {"Co1, Co2 and Co3": "6 Te at 2.53 to 2.55 Å [CoTe₆ octahedron, angles 84 to 96°]", "Pd": "6 Te at 2.67 Å [PdTe₆ octahedron, angles 84 to 96°]", "Te1 and Te3": "2 Co at 2.53 Å and 1 Pd at 2.67 Å", "Te2 and Te4": "3 Co at 2.53 to 2.55 Å"}, "shortest_distances_of_other_pairs_Å": {"Co–Co": 3.75, "Co–Pd": 3.76}, "lowest_mixture_of_other_formulas": [{"formula": "CoTe2", "space_group": "Pnnm", "share_of_atoms": 0.833, "formation_energy_eV_per_atom": -0.192, "structure_is_from": "the Materials Project"}, {"formula": "PdTe2", "space_group": "P-3m1", "share_of_atoms": 0.167, "formation_energy_eV_per_atom": -0.349, "structure_is_from": "the Materials Project"}], "energy_above_that_mixture_meV_per_atom": 32}, "structure": {"cell": {"a": 6.515, "b": 11.288, "c": 11.682, "beta": 100.83}, "sites": [["Co", "2a", 0, 0, 0], ["Co", "4g", 0, 0.3321, 0], ["Co", "4h", 0, 0.1667, 0.5], ["Pd", "2d", 0, 0.5, 0.5], ["Te", "4i", 0.1089, 0, 0.3796], ["Te", "4i", 0.2945, 0, 0.8854], ["Te", "8j", 0.1346, 0.3248, 0.3796], ["Te", "8j", 0.2055, 0.1667, 0.1155]], "relaxed_in": "r²SCAN+rVV10", "before_relaxation": {"source": "a calculated one from the Alexandria database", "space_group": "C2/m", "cell": {"a": 6.587, "b": 11.391, "c": 11.752, "beta": 100.82}, "sites": [["Co", "2a", 0, 0, 0], ["Co", "4g", 0, 0.3315, 0], ["Co", "4h", 0, 0.1666, 0.5], ["Pd", "2d", 0, 0.5, 0.5], ["Te", "4i", 0.1074, 0, 0.3797], ["Te", "4i", 0.2951, 0, 0.8866], ["Te", "8j", 0.1361, 0.3238, 0.3799], ["Te", "8j", 0.2053, 0.1666, 0.1149]]}}, "notes_on_the_results": {"notes": ["Through their 6 Te, Co1 and Co2 each share edges with 6 Co. Through its 6 Te, Co3 shares edges with 3 Co and 3 Pd. Through its 6 Te, Pd shares edges with 6 Co.", "The strongest bonds, judged by their lengths, form layers, and the shortest contact between those is Te–Te at 3.67 Å.", "The formation energy is relative to ferromagnetic fcc Co (lower in r²SCAN+rVV10 than its usual form), fcc Pd (ferromagnetic in r²SCAN+rVV10, unlike the real metal; the moments lower that metal by about 10 meV per Pd atom) and trigonal Te.", "No lower state came from starting with parallel or opposed spins."]}, "run_times": {"relaxation_and_ground_state": ["The learned potential PET-OMat, first guess at the structure, which DFT may not use (18 atoms): 9 s on 4 vCPUs (AMD EPYC).", "r²SCAN+rVV10 single point, 20 runs: from 17 s (18 atoms, 147 k-points, light settings) to 1.9 min (18 atoms, 147 k-points, spin-polarised, light settings) on 16 vCPUs, summing to 19 min.", "r²SCAN+rVV10 relaxation, 2 runs (18 atoms): 58 s (108 k-points, 6 steps) and 63 s (252 k-points, 4 steps) on 16 vCPUs (Intel Xeon).", "r²SCAN+rVV10 single point with band energies (18 atoms, 120 k-points, bands at 159 k-points): 50 s on 16 vCPUs (Intel Xeon).", "r²SCAN+rVV10 single point with density of states (18 atoms, 54 k-points, 432-point k-mesh for the density of states): 32 s on 16 vCPUs (Intel Xeon).", "r²SCAN+rVV10+SOC single point with density of states (18 atoms, 54 k-points, 432-point k-mesh for the density of states): 2.5 min on 16 vCPUs (Intel Xeon).", "Together these used 6.5 vCPU-hours."]}}